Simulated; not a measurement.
{"step": "NiCl2* + SiI3* → NiCl* + SiClI3*", "face": "NiSi(111)", "about": "Part of a network of reactions for the thermal atomic layer deposition of NiSi on itself. The slab was cut from the crystal at rev-vdW-DF2's lattice (a = 5.156, b = 3.364, c = 5.600 Å), and is 8.2 Å thick, with its lowest 57% of atoms held and Ni and Si outermost. In rev-vdW-DF2 it had the lowest surface energy, by only 1 to 3%, of 39 endings of 9 low-index faces that aren't polar, each in its smallest cell, at chemical potentials midway between those of the film's equilibria with its two neighbouring solids. In rev-vdW-DF2's tests of this slab with Cl, CO and an adatom, a finer k-mesh than the energies' moved an energy of adsorption by up to 0.01 eV (0.8%), a wider cell (where the site was the same) by 0.009 eV (0.7%), and more held layers by 0.03 eV (2.3%), where the percentages are of those energies' mean size.", "method": "Plane-wave PAW DFT in our DFT code. rev-vdW-DF2 made the structures and vibrations, from starts that learned potentials proposed, and r²SCAN+rVV10, optB88-vdW and RPBE are single points on those structures. optB88-vdW is close kin to rev-vdW-DF2, so their agreement shows little, and RPBE has no dispersion, so it binds large fragments too weakly. A star marks what is adsorbed. Each fragment is alone in its cell on a clean face, where a film that grows is crowded and rough. Energies are electronic, with no zero-point energy unless they say so. The slab is Ni42Si48, with its lowest 51 atoms held, in a cell of 1.16 nm² by 25 Å, with a dipole correction. Its k-mesh is 2×2 shifted for structures and 3×3 shifted for energies, which are extrapolated from a Gaussian smearing of 0.2 eV. Each energy had a search for lower electronic states. rev-vdW-DF2's also tested for a magnet, and the other methods have spin only where it found one. Wavenumbers are with the slab held still, so by the reduced mass the stretch of a bond to one of its atoms is too low, by up to about half where that atom is much the lighter. Reactants and products are each at their lowest found, and apart, from runs that aren't among those timed here. For a metal complex that any cycle doses, a whole silane, H2, O2, O3 and N2O, that is only among the forms in which it lands from the gas. Atoms count as bonded within 1.22 times the sum of their covalent radii plus 0.1 Å, and hollows of different stacking aren't told apart.", "search": "The learned potential PET-MAD began 18 scans and 40 guesses with the bonds half made, and refined the lowest, which it also tried at 24 other places. Another learned potential climbed from 32 copies of the lowest tops. DFT tried 3 of the lowest paths, and a lower one may exist. Moves between sites and conformers are taken to be faster than the step. One calculator jumped between all these structures, which is the likely cause of any warning on its trajectory's energy.", "known_errors": ["Against 15 barriers of small molecules on Ru, Rh, Ir and NiAl, derived from measurements (three are those of functionals that match molecular beams, one of them RPBE), the mean absolute error was 0.41 eV (46% of the mean size) in rev-vdW-DF2, 0.50 (55%) in r²SCAN+rVV10, 0.35 (39%) in optB88-vdW and 0.16 (18%) in RPBE. On average rev-vdW-DF2 put the 7 from the gas 0.56 eV (77%) too low, the 5 splittings on the surface 0.29 eV (31%) too low and the 3 recombinations 0.28 eV (22%) too high. In rev-vdW-DF2, 29 differences between them of over 0.2 eV (0.87 on average) were 58% off, and 86% had the right sign. So rev-vdW-DF2 missed our pass mark (0.2 eV and 25%, with differences under 50% off and 85% right in sign). RPBE met it. Trends between faces are barely tested. No measured case had a halogen, a precursor or a large ligand, or was on Mo or a silicide.", "In all 26 whole reactions that were checked against tabulated enthalpies (of metal halides, carbonyls and RuO₄), all four methods put the way from the gaseous precursor to the film too far uphill, by a mean 1.6 to 1.9 eV a molecule (47% to 57% of the mean size). Their spread doesn't show this error, and how it's shared among the steps is unknown.", "A random 162 steps were searched again on PET-MAD alone, about three times as hard and from another seed. In rev-vdW-DF2 its top was over 0.1 eV lower (about 14% of a typical barrier) in 24, and that much higher in 11. Only 10 of the lower ones were converged saddles that lead to the products, and those were at most 0.5 eV lower.", "As a test of the program alone, VASP made r²SCAN+rVV10 single points on the same structures for 1099 steps of smaller fragments without spin. Its barriers differed from our DFT code's by a mean 0.004 eV (0.6% of their mean size), and by at most 0.03."], "outcome": "The top is a saddle that was converged on DFT's forces, with a negative curvature along its mode. DFT relaxations from its two sides gave the structures before and after it. Those could stop at 0.05 eV/Å, so either may be a shelf and no true minimum.", "top_above_the_reactants_eV": {"rev-vdW-DF2": 0.36, "r²SCAN+rVV10": 0.42, "optB88-vdW": 0.29, "RPBE": 0.44, "range": "0.15 eV, 40% of their mean size (0.13 eV without RPBE)"}, "reaction_energy_eV": {"rev-vdW-DF2": 1.02, "r²SCAN+rVV10": 1.12, "optB88-vdW": 0.95, "RPBE": 0.59, "range": "0.53 eV, 58% of their mean size (0.17 eV without RPBE)", "signs": "agree"}, "rates": {"about": "By transition-state theory, at kT/h over the highest in free energy of the top and the two sides, with no tunnelling, diffusion or count of equivalent paths. Where two fragments meet, a constant is per site, and is to be multiplied by both coverages. The adsorbate's atoms vibrate harmonically on a rigid slab, with imaginary modes and those under 50 cm⁻¹ raised to that, which understates the entropy of what is loosely bound.", "°C": [200, 300, 400], "backward": "In every method its free energy only falls, so it's at the theory's ceiling of kT/h, about 1e13 per s."}, "in_rev-vdW-DF2": {"apart": {"NiCl2*": "Ni to 2 Ni and 3 Si; Cl to 1 Ni; Cl to 1 Si", "SiI3*": "Si to 1 Ni; I to 1 Si", "NiCl*": "Ni to 2 Ni and 3 Si; Cl to 1 Si", "SiClI3*": "I to 1 Si"}, "along_the_path": {"before": {"eV_against_the_top_on_the_structures_mesh": -0.28, "parting_Ni1–Cl2_Å": 2.23, "forming_Cl2–Si5_Å": 3.46, "bonded": "Ni to 2 Ni and 3 Si; Cl to 1 Ni; Cl to 1 Si; Si to 1 Si"}, "top": {"eV_against_the_top_on_the_structures_mesh": 0.0, "parting_Ni1–Cl2_Å": 2.43, "forming_Cl2–Si5_Å": 2.4, "bonded": "Ni to 2 Ni and 3 Si; Cl to 1 Ni; Cl to 1 Si; Si to 1 Si; I to 1 Si"}, "after": {"eV_against_the_top_on_the_structures_mesh": -0.17, "parting_Ni1–Cl2_Å": 3.8, "forming_Cl2–Si5_Å": 2.1, "bonded": "Ni to 2 Ni and 3 Si; Cl to 1 Si; Si to 1 Si; I to 1 Si"}}, "at_the_top": {"bonds_to_the_slab_Å": {"Ni1–Si(s)": [2.28, 2.28, 2.5], "Ni1–Ni(s)": [2.58, 2.61], "Cl2–Ni(s)": [2.44], "Cl3–Si(s)": [2.19], "Si5–Si(s)": [2.39], "I7–Si(s)": [2.66]}, "own_bonds_Å": {"Ni1–Cl2": 2.43, "Ni1–Cl3": 2.36, "Cl2–Si5": 2.4, "I4–Si5": 2.48, "Si5–I6": 2.49, "Si5–I7": 3.08}, "bader_charge_e": -1.31, "bader_charges_e": {"Ni1": 0.02, "Cl2": -0.57, "Cl3": -0.66, "I4": -0.39, "Si5": 1.03, "I6": -0.38, "I7": -0.36}, "work_function_eV": {"clean": 4.92, "with_it": 4.97}, "d_band_centre_of_the_bonded_atoms_when_clean_eV": -2.1, "largest_move_of_a_slab_atom_Å": 0.19, "wavenumbers_cm-1": "70i 14 29 36 41 44 65 79 88 108 113 115 132 144 168 173 200 211 285 373 379", "structure_Å": "Ni1 0.00 0.00 0.63; Cl2 -1.86 0.26 2.18; Cl3 1.70 -0.65 2.13; I4 -4.66 1.74 3.80; Si5 -2.78 2.47 2.36; I6 -0.75 3.31 3.54; I7 -3.83 5.37 2.40; Ni(s) 1.37 0.83 -1.38; Si(s) -0.64 1.77 -0.65; Si(s) -1.05 -1.77 -0.35; Ni(s) -2.48 0.15 -0.18; Si(s) 2.29 -0.81 0.04; Si(s) -3.01 2.46 -0.02; Si(s) -2.95 5.67 -0.09"}}, "notes": ["SiClI3* is taken as it lands from the gas, with no full bond from its Si to the slab. A form with one may be much lower, and may be the one in which it lands on another face.", "Past the top further bonds part, to give NiCl* + SiClI2* + I*, so the path doesn't end at the equation's products, and any backward rate follows only from detailed balance. ", "In rev-vdW-DF2, r²SCAN+rVV10, optB88-vdW, RPBE the top lies below the reactants or the products, so the barrier is only the rise to the higher of those."], "run_times": ["a search for a fragment's poses with the learned potential PET-MAD (93 atoms): 832 s on 16 vCPUs (AMD EPYC).", "a search for a step's saddles with the learned potential PET-MAD (97 atoms): 1,304 s on 16 vCPUs (AMD EPYC).", "rev-vdW-DF2 search for a saddle and its ends in our DFT code, with the learned potential PET-MAD choosing the steps, 2 runs (97 atoms): 562 to 748 s each on 16 vCPUs (AMD EPYC).", "rev-vdW-DF2 relaxation of a slab in our DFT code (90 atoms): 40 s on 16 vCPUs (AMD EPYC).", "rev-vdW-DF2 single point on a slab in our DFT code, with a search for lower electronic states, 3 runs (90 to 97 atoms): 27 to 312 s each on 16 vCPUs (AMD EPYC).", "r²SCAN+rVV10 single point on a slab in our DFT code, with a search for lower electronic states, 2 runs (90 to 97 atoms): 126 to 215 s each on 16 vCPUs (AMD EPYC).", "optB88-vdW single point on a slab in our DFT code, with a search for lower electronic states, 2 runs (90 to 97 atoms): 44 to 119 s each on 16 vCPUs (AMD EPYC, Intel Xeon).", "RPBE single point on a slab in our DFT code, with a search for lower electronic states, 2 runs (90 to 97 atoms): 29 to 38 s each on 16 vCPUs (AMD EPYC).", "searches for saddles and their ends with a learned potential, and not DFT (97 atoms): 26 s on one shared H100.", "rev-vdW-DF2 force constants of an adsorbate by finite differences in our DFT code, 2 runs (97 atoms): 238 to 820 s each on 16 vCPUs (AMD EPYC, Intel Xeon)."]}